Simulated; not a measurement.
{"formula": "Pd5Ag2Sn", "space_group": "I4/mmm", "property": "Mössbauer parameters", "of": {"nucleus": "119Sn"}, "method": {"name": "r²SCAN", "program": "dft", "known_error": "In our tests its isomer shifts missed 27 measured ones by 0.12 mm/s on average, and its splittings were typically a quarter off, and too large for tin(II)."}, "notes": ["The parameters are for atoms at rest. Velocities are for the γ ray of 23.87 keV. The splitting has the sign of eQVzz, for the excited level's tabulated quadrupole moment Q of −132 mb (Stone, IAEA, INDC(NDS)-0833, 2021).", "The isomer shift is against CaSnO₃ or SnO₂, from the density at the nucleus by a straight line that is fitted to the measured shifts of 27 sites. How well it ranks similar crystals hasn't been tested.", "Spin–orbit coupling is left out, which can move the gradients at and beside Sn. In our tests it moved some heavy elements' by next to nothing, and Bi's in Bi₂Se₃ by over half."], "structure": {"cell": {"a": 4.121, "c": 15.091}, "sites": [["Pd", "2a", 0, 0, 0], ["Pd", "8g", 0, 0.5, 0.1224], ["Ag", "4e", 0, 0, 0.2494], ["Sn", "2b", 0, 0, 0.5]], "relaxed_in": "r²SCAN", "starting_structure": "a calculated one from the Alexandria database"}, "values": {"sites": {"Sn": {"isomer_shift_mm_per_s": 1.58, "quadrupole_splitting_mm_per_s": 0.35, "Vzz_1e21_V_per_m2": -4.2, "asymmetry": 0, "Vzz_axis": "along c"}}}, "ground_state": {"method": "r²SCAN", "program": "dft", "energy_above_hull_meV_per_atom": 0, "magnetic_order": "none"}, "notes_on_the_results": {"notes": ["By Löwdin's projections, Sn's valence shell holds 1.38 s and 2.50 p electrons, of which the p orbital along the axis of Vzz holds 0.88 electrons, and the two across it 0.81 each on average. These counts move charge from anions to cations, so they compare only between sites with like neighbours, and to about 0.03 electron. In our tests an imbalance of under 0.2 electron followed the gradient poorly. In a few test crystals an s electron was worth about +3.6 mm/s of shift, and a p electron −0.4."]}, "run_times": {"this_property": ["r²SCAN single point with electric field gradients (8 atoms, 3,087 k-points): 15 s on 16 vCPUs (AMD EPYC).", "r²SCAN single point with electric field gradients (8 atoms, 1,728 k-points): 23 s on 4 vCPUs (AMD EPYC).", "r²SCAN single point (8 atoms, 800 k-points): 27 s on 4 vCPUs (AMD EPYC).", "Together these used 7.3 vCPU-minutes."]}}